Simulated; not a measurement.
{"formula": "NbMn4Ga", "space_group": "F-43m", "property": "relaxed structure and formation energy", "method": {"name": "r²SCAN", "program": "dft", "known_error": "On magnetic metals in our tests, it missed measured formation enthalpies by 0.08 eV per atom and volumes by 2% on average. Its competing phases and elements may have used any of our builds. Put on one zero, their energies agreed within 0.13 meV per atom in nine of ten, but about one magnetic run in fifty ended in another state."}, "notes": ["A learned potential took the relaxation's first steps, and DFT finished it. No distortion of lower symmetry was looked for, except any that an order of spins or orbitals brings, so the crystal may be unstable against one.", "The hull is built from a list of measured and predicted phases of these elements, in the same method. Most of those were relaxed by a learned potential and then loosely by DFT, which in a few left the potential's cell as it was.", "In our tests the cohesive energies of 22 transition metals missed by 0.4 eV per atom on average, and a compound carries its elements' errors in proportion.", "The states at the Fermi level are averaged over about 0.1 eV.", "The formation energy is relative to bcc Nb, antiferromagnetic δ-Mn (lower in r²SCAN than its usual form) and α-Ga.", "Our list of phases has no other structure of this formula, so none was compared.", "r²SCAN can give a metal moments that are too large, or that the real one lacks, and can choose the wrong order."], "caution": "Some of these results are doubtful; see the notes after them.", "structure": {"cell": {"a": 6.862}, "sites": [["Nb", "4a", 0, 0, 0], ["Mn", "16e", 0.6236, 0.6236, 0.6236], ["Ga", "4c", 0.25, 0.25, 0.25]], "relaxed_in": "r²SCAN", "before_relaxation": {"source": "a calculated one from the Alexandria database", "space_group": "F-43m", "cell": {"a": 6.743}, "sites": [["Nb", "4a", 0, 0, 0], ["Mn", "16e", 0.6239, 0.6239, 0.6239], ["Ga", "4c", 0.25, 0.25, 0.25]]}}, "values": {"formation_energy_eV_per_atom": 0.0, "energy_above_hull_meV_per_atom": 163, "cohesive_energy_eV_per_atom": 3.7, "band_gap_eV": 0.0, "states_at_fermi_level_per_eV_per_atom": 0.77, "unenhanced_sommerfeld_coefficient_mJ_per_K2_per_mol_of_atoms": 1.82, "density_g_per_cm3": 7.86, "volume_Å3_per_atom": 13.46, "magnetic_order": "antiferromagnetic", "kind_of_order_is_decided_in_this_method": true, "net_moment_μB_per_formula_unit": 0.0, "dimensions_of_bonding": 3, "is_polar": false, "nearest_neighbours_Å": {"Mn–Mn": 2.4, "Mn–Ga": 2.84, "Nb–Mn": 2.85}, "neighbours": {"Nb": "12 Mn at 2.85 Å and 4 Ga at 2.97 Å", "Mn": "6 Mn (3 at 2.40 and 3 at 2.45 Å), 3 Ga at 2.84 Å and 3 Nb at 2.85 Å [icosahedron]", "Ga": "12 Mn at 2.84 Å and 4 Nb at 2.97 Å"}, "lowest_mixture_of_other_formulas": [{"formula": "Mn", "share_of_atoms": 0.5}, {"formula": "Nb3Ga2", "space_group": "P4/mbm", "share_of_atoms": 0.278, "formation_energy_eV_per_atom": -0.449, "structure_is_from": "the Materials Project"}, {"formula": "Mn3Ga", "space_group": "I4/mmm", "share_of_atoms": 0.222, "formation_energy_eV_per_atom": -0.172, "structure_is_from": "the Materials Project"}], "energy_above_that_mixture_meV_per_atom": 163}, "notes_on_the_results": {"notes": ["In its magnetic order, a distortion strains the crystal by up to 0.5% and shifts atoms by up to 0.04 Å, which is averaged out in the structure that is given."]}, "run_times": {"relaxation_and_ground_state": ["The learned potential PET-OMat, first guess at the structure, which DFT may not use (6 atoms): 10 s on 4 vCPUs (AMD EPYC).", "r²SCAN single point, 3 runs (6 atoms, spin-polarised): from 17 s (5×5×5 k-mesh) to 20 s (8×8×8 k-mesh, light settings) on 4 vCPUs (AMD EPYC), summing to 54 s.", "r²SCAN relaxation (6 atoms, 8×8×8 k-mesh, spin-polarised, 5 steps): 20 s on 4 vCPUs (AMD EPYC).", "r²SCAN relaxation, 3 runs (spin-polarised): from 13 s (6 atoms, 8×8×8 k-mesh, 6 steps) to 24 s (12 atoms, 216 k-points, 7 steps) on 16 vCPUs (AMD EPYC), summing to 61 s.", "r²SCAN single point, 19 runs: from 6 s (6 atoms, 8×8×8 k-mesh, light settings) to 28 s (12 atoms, 256 k-points, spin-polarised, light settings) on 4 vCPUs (AMD EPYC), summing to 5.2 min.", "r²SCAN single point, 5 runs (12 atoms, spin-polarised): from 12 s (256 k-points, light settings) to 21 s (490 k-points) on 16 vCPUs (AMD EPYC), summing to 78 s.", "r²SCAN single point with band energies (12 atoms, 490 k-points, bands at 149 k-points, spin-polarised): 35 s on 16 vCPUs (AMD EPYC).", "Together these used 73 vCPU-minutes."]}}